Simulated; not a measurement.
{"formula": "BaGe(AsO4)2", "space_group": "C2/m", "property": "lattice thermal conductivity", "of": {"temperature_K": 600}, "method": {"name": "the phonons' Boltzmann equation with three-phonon, four-phonon and isotope scattering, and wave-like tunnelling between branches, on forces from r²SCAN", "program": "The DFT code, phono3py 4.13 and FourPhonon 1.3, with our own scripts for the force constants", "known_error": "In our test of r²SCAN near 300 K on 7 crystals with such strongly damped phonons, it was typically a factor of 1.4 from the measured value, and mostly too low."}, "notes": ["The crystal is taken as perfectly ordered, and any mixing of its elements on one kind of site, as in a solid solution, would usually lower the conductivity, and greatly if their masses differ widely.", "The conductivity is a mean over directions, for the perfect lattice as it is at 0 K, whether or not that survives to this temperature.", "The force constants were fitted to the forces in 118 randomly displaced supercells, with Born charges found by perturbation theory with r²SCAN.", "The strongest bonds set the cubic forces' share, which says little of a loosely held atom.", "The carriers' medians are weighted by the heat that each mode carries, and that of the free path needn't be the product of the other two. These medians follow whichever modes still carry the heat, so more scattering can raise them.", "Branches are counted from the lowest at each wavevector.", "The phonons' mesh has 630 wavevectors, and a listed mode's share of the heat is that of all its equivalent wavevectors together. The modes nearest Γ also stand for the longer waves that the mesh misses, so their shares, and those of the lowest frequencies, depend on the mesh. The four-phonon rates are sampled at random, so the lifetime and share of a mode that is scattered mostly that way can be far off.", "Tunnelling between branches is in the conductivity, and is left out of the shares of the heat and of the medians.", "An element's sites are numbered in the order in which the structure lists them.", "Wavevectors q are in the reciprocal axes of the conventional cell.", "The remaining notes are on the crystal's structure and ground state.", "The gap in r²SCAN is typically 20 to 30% too narrow, by our tests."], "caution": "Some of these results are doubtful; see the notes after them.", "values": {"conductivity_W_per_m_K": 1.5, "conductivity_by_axis_W_per_m_K": {"a": 1.3, "b": 2.0, "c": 1.1}, "principal_conductivities_W_per_m_K": [1.1, 1.3, 2.0], "isotopically_pure_conductivity_W_per_m_K": 1.5, "conductivity_in_100_nm_grains_W_per_m_K": 1.4, "conductivity_by_axis_within_one_100_nm_grain_W_per_m_K": {"a": 1.2, "b": 1.9, "c": 0.99}, "frequency_below_which_heat_is_carried_in_100_nm_grains_cm-1": {"50%": 105, "90%": 462}, "percent_of_heat_by_the_lowest_three_branches_in_100_nm_grains": 43, "lattice_thermal_diffusivity_mm2_per_s": 0.55, "isochoric_heat_capacity_MJ_per_m3_K": 2.67, "heat_carriers": {"median_free_path_nm": 1.6, "median_speed_km_per_s": 2.5, "median_lifetime_ps": 0.73, "percent_of_heat_capacity_that_carries_half_the_heat": 2.6}, "frequency_below_which_heat_is_carried_cm-1": {"50%": 81, "90%": 433}, "percent_of_heat_by_frequency_cm-1": {"0 to 100": 55, "100 to 200": 15, "200 to 300": 12, "300 to 400": 7, "400 to 500": 3, "500 to 600": 2, "600 to 700": 0, "700 to 800": 2, "over 800": 4}, "percent_of_heat_by_branch": {"1": 10, "2": 19, "3": 20, "4": 4, "5": 5, "6": 2, "7 to 36": 40}, "modes_that_carry_the_most_heat": [{"branch": 3, "at": "q = (0, 1/9, 0)", "equivalent_wavevectors": 2, "frequency_cm-1": 46, "speed_km_per_s": 5.8, "lifetime_ps": 9.9, "percent_of_heat": 4.5}, {"branch": 3, "at": "q = (0, 0, 1/7)", "equivalent_wavevectors": 2, "frequency_cm-1": 31, "speed_km_per_s": 5.0, "lifetime_ps": 13, "percent_of_heat": 3.8}, {"branch": 3, "at": "q = (1/5, 0, 0)", "equivalent_wavevectors": 2, "frequency_cm-1": 39, "speed_km_per_s": 4.7, "lifetime_ps": 9.9, "percent_of_heat": 3.7}, {"branch": 2, "at": "q = (0, 1/9, 1/7)", "equivalent_wavevectors": 4, "frequency_cm-1": 31, "speed_km_per_s": 3.0, "lifetime_ps": 12, "percent_of_heat": 2.5}, {"branch": 2, "at": "q = (1/5, 0, 0)", "equivalent_wavevectors": 2, "frequency_cm-1": 25, "speed_km_per_s": 2.8, "lifetime_ps": 18, "percent_of_heat": 2.3}, {"branch": 3, "at": "q = (1/5, 0, −1/7)", "equivalent_wavevectors": 2, "frequency_cm-1": 53, "speed_km_per_s": 5.1, "lifetime_ps": 5.1, "percent_of_heat": 1.8}, {"branch": 3, "at": "q = (0, 1/9, 1/7)", "equivalent_wavevectors": 4, "frequency_cm-1": 52, "speed_km_per_s": 4.8, "lifetime_ps": 3.2, "percent_of_heat": 1.7}, {"branch": 2, "at": "q = (0, 0, 1/7)", "equivalent_wavevectors": 2, "frequency_cm-1": 18, "speed_km_per_s": 2.9, "lifetime_ps": 16, "percent_of_heat": 1.5}], "heat_capacity_weighted_anharmonic_linewidth_percent_of_frequency": 7.2, "that_linewidth_without_four_phonon_scattering_percent": 4.6, "cubic_forces_at_classical_thermal_displacements_percent_of_harmonic": 20, "four_phonon_percent_of_heat_carrying_phonons_scattering": 24, "tunnelling_percent_of_conductivity": 30}, "structure": {"cell": {"a": 8.107, "b": 5.324, "c": 7.814, "beta": 94.98}, "sites": [["Ba", "2a", 0, 0, 0], ["Ge", "2c", 0, 0, 0.5], ["As", "4i", 0.3712, 0, 0.6936], ["O", "4i", 0.2284, 0, 0.5246], ["O", "4i", 0.3149, 0, 0.8929], ["O", "8j", 0.0047, 0.2426, 0.3223]], "relaxed_in": "r²SCAN", "starting_structure": "a calculated one from the Materials Project"}, "ground_state": {"method": "r²SCAN", "program": "dft", "energy_above_hull_meV_per_atom": 0, "magnetic_order": "none"}, "notes_on_the_results": {"notes": ["The direction of the lowest principal value lies 15° from the normal to a and b.", "The conductivity would be 32% higher without four-phonon scattering, and unchanged in the relaxation-time approximation.", "Our own correction for the longest sound waves, which phono3py's mesh samples poorly, gives 9% of the conductivity.", "The grains' walls are taken to scatter every phonon. The conductivity in grains includes 0.45 W/(m K) of tunnelling, which was calculated again with the walls' scattering added to the modes' widths. The values by axis within one grain include tunnelling.", "Tunnelling isn't calculated again for the mean values without four-phonon scattering and with one isotope of each element, but is held at 0.45 W/(m K).", "By the fitted force constants, the lowest optical mode at Γ is 66 cm⁻¹, moving the atoms mostly along b, with 68% of its kinetic energy on Ba and 16% on O; and the lowest mode of the waves that double the cell, at q = (1, 0, 1/2), is 16 cm⁻¹, moving the atoms mostly along b, with 69% of its kinetic energy on Ba and 29% on O (20% on O3). Under 40 cm⁻¹ the fit can be off by tens of cm⁻¹, and can hide a weak instability. A mode can be low because its atoms are heavy, so these shares needn't show which atom is held most loosely.", "At 600 K its phonons are strongly damped. Heat then also shifts their frequencies, which is left out, and can change the value by a third or more.", "A separate calculation of its harmonic spectrum, by frozen waves, found no imaginary mode at its own wavevectors."]}, "run_times": {"this_property": ["Drawing of randomly displaced supercells: 2 s on 4 vCPUs (Intel Xeon).", "r²SCAN single point, 82 runs: from 10 s (36 atoms, 2×2×2 k-mesh) to 35 s (48 atoms, 2×2×2 k-mesh) on 4 vCPUs (AMD EPYC), summing to 27 min.", "r²SCAN single point, 40 runs: from 7 s (60 atoms, 6 k-points) to 15 s (60 atoms, 2×2×2 k-mesh) on 16 vCPUs (AMD EPYC), summing to 7.2 min.", "r²SCAN DFPT permittivity and Born charges with their ground state (12 atoms, 63 k-points, further k-points of its own for the field's response): 34 s on 4 vCPUs (Intel Xeon 6975P-C).", "phono3py and FourPhonon, phonon Boltzmann transport with three-phonon scattering and randomly sampled four-phonon processes, after a fit of force constants to given forces (12 atoms, 630 three-phonon q-points): 5.0 min on 16 vCPUs (AMD EPYC).", "Together these used 5.1 vCPU-hours."]}}